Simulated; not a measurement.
{"formula": "BaZrMoN4", "space_group": "P2_1/m", "property": "Bader charges", "method": {"name": "r²SCAN, with Bader's analysis of the density", "program": "our DFT code", "known_error": "In our tests on over 100 crystals, our DFT code's and VASP's mean charges of an element differed by 0.01 e in the median, and by about 0.3 e at most, in perchlorates, where our DFT code's match a calculation with all the electrons."}, "notes": ["Sites are numbered by element in the order of the structure's list, and are given only where an element's atoms differ by 0.05 e or more.", "A Bader charge is not an oxidation state: in a salt it's usually smaller, and in an alloy it also counts how the atoms share the space.", "Our own script averages the atoms' charges, and gives any maximum of the density on a bond between two like atoms of a non-metal or metalloid to those atoms.", "The remaining notes are on the crystal's structure and ground state.", "The gap in r²SCAN is typically 20 to 30% too narrow, by our tests."], "structure": {"cell": {"a": 5.767, "b": 5.866, "c": 7.367, "beta": 108.57}, "sites": [["Ba", "2e", 0.225, 0.25, 0.439], ["Zr", "2e", 0.321, 0.25, 0.9635], ["Mo", "2e", 0.7762, 0.25, 0.8472], ["N", "2e", -0.0002, 0.25, 0.0761], ["N", "2e", 0.9757, 0.25, 0.6942], ["N", "4f", 0.4559, 0.5125, 0.1773]], "relaxed_in": "r²SCAN", "starting_structure": "a calculated one from the Alexandria database"}, "values": {"mean_charges_e": {"Ba": 1.52, "Zr": 2.37, "Mo": 2.11, "N": -1.5}, "charges_of_unlike_sites_e": {"N1": -1.35, "N2": -1.52, "N3": -1.56}, "mean_basin_volumes_Å3": {"Ba": 26.8, "Zr": 11.6, "Mo": 11.3, "N": 17.1}}, "ground_state": {"method": "r²SCAN", "program": "our DFT code", "energy_above_hull_meV_per_atom": 63, "magnetic_order": "none"}, "run_times": {"this_property": ["Our DFT code, r²SCAN single point with Bader charges (14 atoms, 160 k-points): 34 s on 4 vCPUs (AMD EPYC)."]}}